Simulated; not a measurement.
{"formula": "HgAl2Te4", "space_group": "I-4", "property": "second-order optical susceptibility", "method": {"name": "r²SCAN perturbation theory to third order, for the electrons at low frequency with the ions held, on the structure from r²SCAN+rVV10", "program": "The DFT code, with our own scripts for the figures over directions", "known_error": "In our tests on 17 crystals with gaps over 1.5 eV in r²SCAN, a main entry was typically 15% from the one measured with infrared light and at worst 3 times it, in NaNO₂, and small entries were far rougher."}, "notes": ["The response has local fields but no excitons, and keeps r²SCAN's own gap, which is about 1.5 eV on its k-mesh, though a mesh can miss the band edges.", "d is half of χ⁽²⁾, in Voigt's notation with x, y and z along a, b and c. Symmetry, and Kleinman's at low frequency, gives the entries that aren't listed, and all change sign in the inverted crystal.", "A powder's d is Kurtz and Perry's root mean square over orientations, which ignores phase matching. The largest d is a size, without its sign.", "The tests that give the known error had no compound of Hg.", "The values leave out spin–orbit coupling.", "The remaining notes are on the crystal's structure and ground state.", "The gap in r²SCAN+rVV10 is typically 20 to 30% too narrow, by our tests.", "With spin–orbit coupling a gap in r²SCAN+rVV10 is usually too narrow, so it needn't be nearer the real one than the gap without."], "values": {"powder_d_pm_per_V": 64.2, "largest_d_with_pump_and_harmonic_polarised_alike_pm_per_V": 87.7, "light_polarised_for_that_d": "at θ = 55° from z and φ = −39° from x", "d_pm_per_V": {"d14": 74.4, "d31": -15.6}, "refractive_indices_for_light_polarised": {"across c": 2.9, "along c": 2.833}, "miller_ratio_pm_per_V": 0.166}, "structure": {"cell": {"a": 6.176, "c": 11.795}, "sites": [["Hg", "2a", 0, 0, 0], ["Al", "2b", 0, 0, 0.5], ["Al", "2c", 0, 0.5, 0.25], ["Te", "8g", 0.2243, 0.2465, 0.6386]], "relaxed_in": "r²SCAN+rVV10", "starting_structure": "a calculated one from the Materials Project"}, "ground_state": {"method": "r²SCAN+rVV10", "program": "dft", "energy_above_hull_meV_per_atom": 0, "magnetic_order": "none"}, "notes_on_the_results": {"notes": ["Miller's ratio is the powder's d over the cube of the mean linear susceptibility. The run bounds its own numerical error at 0.09 pm/V in an entry of d."]}, "run_times": {"this_property": ["r²SCAN DFPT Raman tensors and χ⁽²⁾ with their ground state (7 atoms, 4×4×4 k-mesh, 9×9×9 k-mesh for the density and further k-points of its own for the field's response): 3.8 min on 16 vCPUs (AMD EPYC)."]}}